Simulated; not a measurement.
{"formula": "ErRh4B4", "space_group": "P4_2/nmc", "property": "orbital make-up of the electronic states", "method": {"name": "r²SCAN, with Löwdin's projections of the states", "program": "our DFT code", "known_error": "In our tests on 61 crystals, our DFT code and VASP agreed within 0.05 eV on a centre and 1 point on a share nine times in ten, but another choice of orbitals often changes a share by 10 to 60% of itself, and typically moves a centre by 0.1 eV, or by 0.3 for an early metal's d and 0.7 for a metal's p."}, "notes": ["Our DFT code projects the states on free atoms' orbitals, made orthogonal by Löwdin's method, and our own script averages over energy, so counts and shares are approximate.", "A shell's centre is the mean energy of the middle 80% of its filled states, over all its element's atoms, and its marks are the means around their 10% and 90% points. Its count includes its share of the bonds, so a formally empty shell has one too.", "Energies are from the Fermi level, and states are counted down to −12 eV, or −17 for Er 5d and B 2p. A shell may have gaps between its marks, so its centre is a mean and needn't be a level. Weight in a distant band can pull a mark far out, and the centre too.", "Densities of states are of both spins, and are converged to about 5%, except beside narrow peaks and in dips. Those at the Fermi level are averaged over about 0.1 eV, so beside a steep edge they take in its tail.", "The rest of the states lies in shells that aren't named, such as most elements' outer s, or in no orbital, as between the atoms. Most metals' empty p shells aren't projected on, so their neighbours' counts and shares take in part of that weight.", "The d shell of Er is wide enough to take in part of the neighbours' states, so its weight in the filled states and at the Fermi level can be too high.", "The remaining notes are on the crystal's structure and ground state.", "Er is calculated as trivalent, with its 4f electrons held in the core, so their moment and levels are left out. Its PAW file is pslibrary's, regenerated with an added f projector that was set by agreement with VASP."], "values": {"filled_shells": {"Er 5d": {"electrons_per_atom": 1.9, "centre_eV": -3.67, "lower_mark_eV": -8.8, "upper_mark_eV": -0.6}, "Rh 4d": {"electrons_per_atom": 8.1, "centre_eV": -3.63, "lower_mark_eV": -6.6, "upper_mark_eV": -1.3}, "B 2p": {"electrons_per_atom": 2.4, "centre_eV": -4.83, "lower_mark_eV": -8.1, "upper_mark_eV": -1.4}}, "states_at_the_fermi_level_per_eV_per_atom": 0.46, "mean_states_per_eV_per_atom_in_ranges_from_the_fermi_level": {"−1.5 to 0 eV": 0.41, "−0.3 to 0 eV": 0.43, "0 to 0.3 eV": 0.37, "0 to 1.5 eV": 0.39}, "shares_at_the_fermi_level_percent": {"Rh 4d": 53, "B 2p": 25, "Er 5d": 13, "the rest": 9}, "states_at_the_fermi_level_per_eV_per_atom_of_its_element": {"Er 5d": 0.55, "Rh 4d": 0.54, "B 2p": 0.26}}, "structure": {"origin_choice": 2, "cell": {"a": 5.296, "c": 7.388}, "sites": [["Er", "2a", 0.75, 0.25, 0.75], ["Rh", "8g", 0.25, 0.5016, 0.6038], ["B", "8g", 0.25, 0.0801, 0.899]], "relaxed_in": "r²SCAN", "starting_structure": "a measured one from the Crystallography Open Database"}, "ground_state": {"method": "r²SCAN", "program": "our DFT code", "energy_above_hull_meV_per_atom": 16, "magnetic_order_without_4f_moments": "none"}, "notes_on_the_results": {"notes": ["Within 1.5 eV of the Fermi level the density of states, per eV and atom and averaged over about 0.1 eV, is highest (0.90) at the lower end of that range. Within 1.5 eV of the Fermi level it is lowest (0.19) at −0.90 eV."]}, "run_times": {"this_property": ["Our DFT code, r²SCAN single point with density of states (18 atoms, 245 k-points, 1,521-point k-mesh for the density of states): 24 s on 16 vCPUs (AMD EPYC)."]}}